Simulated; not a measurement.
{"subject": "A step of wet etching: the Si–Ge bond of SiH₂(OH)–GeH₃, attacked in water by HF₂⁻, with 3 further water molecules", "context": "The cluster is a free molecule that stands for one site of SiGe, with no lattice to hold it. The etchant is met in buffered and dilute HF. Clusters and etchants are crossed systematically, so this needn't be a workable etch, and one step's rate isn't a film's etch rate.", "cluster_smiles": "O[SiH2:1][GeH3:2]", "etchant_smiles": "[F-:3].F", "numbered_atoms": "1 is the centre, 2 leaves it, and 3 or an atom like it attacks. Protons on N, O, S and halogens are free to move, so the names are of the starting forms.", "total_charge": -1, "method": {"search": "A learned potential (OrbMol-v2), with a correction for the solvent that we fitted to DFT, searched at random for the complexes, intermediates and saddles, with protons passing directly or by way of the other molecules. It kept only paths on which the named etchant breaks the named bond, though a water may bind the centre too, and which leave the cluster's other bonds whole. So an attack by another of the molecules, on another bond or on a capping group may be faster. Most of that search ran on a quicker network that we taught to copy the potential, which then refined the lowest. All structures are closed shells, so no path by way of radicals, or of the solid's own electrons and holes, was searched.", "structures_and_vibrations": "B3LYP-D4 in PySCF, in a C-PCM continuum of water with SMD's radii (but at least 2 Å for metals), then converged the lowest candidates, followed each saddle downhill to both its ends by relaxations in short steps, and gave the vibrations, by differences of its forces. Its basis is def2-SVP on H to F, and def2-TZVP on heavier atoms without the main groups' f functions, with diffuse functions on N, chalcogens and halogens. Every structure, vibration and energy here is from DFT or beyond. ", "energies": "Final energies are single points by PySCF, in the def2-TZVPD basis with density fitting, in SMD's continuum of water at 25 °C, with SMD18's radii for Br and I and at least 2 Å for each metal. Elements past Kr have def2's scalar-relativistic core potentials, and there is no other relativity, no spin–orbit coupling and no counterpoise correction. The second continuum is C-PCM, with 1.2 times the van der Waals radii (1.32 Å for H, and at least 2.4 Å for metals) and no surface tensions. The values in a vacuum are on the same structures. There most ions with two or more negative charges don't bind their last electrons, which only the basis holds in. CCSD(T) is a composite estimate of its basis limit in a vacuum, with ωB97M-V's solvation energy added: Hartree–Fock in quadruple zeta, MP2's correlation extrapolated from triple and quadruple zeta (both by PySCF), and Psi4's DLPNO-CCSD(T) less its local MP2 in triple zeta, with its normal cut-offs, but for a tight one on pairs and looser ones on triples. The bases are jun-cc-pV(n+d)Z for H, B to F and Al to Cl, cc-pwCVnZ for the d block, and aug-cc-pwCVnZ less its highest diffuse shell for the heavier p block, with core potentials from Cu on. The d block's outer cores and the heavier p block's d shells are correlated, and other cores are frozen. On 14 small reactions of ours, the local approximation was 0.014 eV (0.6% of their mean size) from canonical CCSD(T) on average, and at most 0.04 eV (3%), and bound every complex a little too weakly.", "charges_and_bond_orders": "Charges, Wiberg's bond orders (both in intrinsic atomic orbitals) and frontier levels are ωB97M-V's in SMD. Atoms are numbered by their lines in that point's own structure, and angles are in degrees.", "free_energies": "A free energy adds to each method's energy the zero-point and thermal terms of a rigid rotor and harmonic oscillator, with Grimme's free-rotor entropy for soft modes, at 1 mol/L. Each state is the lowest arrangement that was found for it, with no symmetry number or entropy of conformers, so values are for one bond. Changes of conformer and of hydrogen bonds, the moves of protons away from an intermediate's centre or within the reactants' and products' complexes, and a metal's uptake of water are all taken to be fast.", "barriers_and_rates": "The barrier is the largest rise in free energy along the path, from the separate reactants, their complex, or any intermediate that is reached before that rise's top. B3LYP-D4, with estimated thermal terms, judges which minima off the path are so reached. But where such a minimum seemed deep enough to raise the barrier, and its way in lay within about 30 kJ/mol of that top, ωB97M-V at 25 °C settles it for all methods. Every method's barrier is along the path that is lowest by ωB97M-V, which needn't be its own lowest. Rates are Eyring's, with no tunnelling or recrossing. The continuum is that of pure water at 25 °C at every temperature, which is a rough stand-in for a hot or concentrated bath, and its own entropy is counted in the energy. Bringing molecules together costs a gas's entropy here, so a barrier from the separate reactants probably grows too fast with temperature, by roughly 15 kJ/mol in 100 K, and these rates give no reliable activation energy."}, "known_errors": "These calculations missed their check against measurements, in every method. On 31 measured rates of molecules in water, ωB97M-V's barriers are 13 kJ/mol (17%) off on average, which is over a hundredfold in rate. It orders 49 of 53 clearly different pairs of molecules' rates rightly, but its differences are about as far off as the measured ones are large. Against 19 etch rates of Si, Ge and their compounds, each taken as one site's barrier, it's 27 kJ/mol (30%) off, and orders only 16 of 21 clear pairs rightly, so it doesn't predict selectivities. Its 22 activation energies are 30 kJ/mol (51%) too low on average. No molecule tested an oxidation, fluoride's attack on Si, or any bond of Si or Ge but Si–O, and nothing tested HfO₂, ZrO₂, a low-k film or any III–V compound but AlN. For bonds of Ge, ωB97M-V rightly makes SiGe slower than Si in TMAH, but with a barrier 40 kJ/mol (46%) too high. That of Ge in H₂O₂ is 57 (83%) too high, which wrongly makes it slower than Si there, though it really etches far faster. In our own tests, three new searches in place of the one, with an earlier and less thorough way of following them up, moved 102 barriers by 4 kJ/mol (6%) on average, 13 of them by over 10, and by at most 26. Converging and vibrating the structures again in a triple-zeta basis on every atom moved 21 smaller cases' barriers by 1.2 kJ/mol (1.4%) on average, and by at most 4. The forces leave out the grid's response. Adding it, on a finer grid, moved 34 structures' free energies by 0.3 kJ/mol on average (0.4% of a typical barrier), and by at most 3.", "separate_reactants": {"about": "The zero of every level is the cluster alone at 1 mol/L, and the etchant together with its waters at 1 mol/L, each in the continuum. The etchant's waters are arranged as in a further search, for forms with fewer hydrogen bonds, whose softer vibrations lower the free energy. ", "cluster": {"centre": "Si2", "centre's_charge": 0.92, "centre's_neighbours": [{"atoms": "Si2–Ge3", "group": "GeH₃, which leaves", "length_ang": 2.392, "bond_order": 0.96, "charge": 0.18}, {"atoms": "Si2–O1", "group": "OH", "length_ang": 1.669, "bond_order": 0.75, "charge": -0.91, "hydrogen_bonds_accepted": 0, "angle_from_the_leaving_atom": 112}, {"atoms": "Si2–H5", "group": "H", "length_ang": 1.482, "bond_order": 0.93, "charge": -0.16, "angle_from_the_leaving_atom": 111}, {"atoms": "Si2–H6", "group": "H", "length_ang": 1.488, "bond_order": 0.9, "charge": -0.18, "angle_from_the_leaving_atom": 110}], "highest_filled_eV": -9.682, "lowest_empty_eV": 0.951}, "etchant_with_its_waters": {"molecules": "HF₂⁻ + 3 H₂O", "highest_filled_eV": -11.33, "imaginary_modes_counted_as_real_per_cm": ["52i"]}}, "mechanism": "associative: the centre takes a new group, and the bond breaks afterwards", "lowest_path_found": [{"point": "the reactants' complex", "molecules": "GeSiH₆O + HF₂⁻ + 3 H₂O", "free_energy_at_25_C_kJ_per_mol": {"ωB97M-V": 28.8, "PBE0-D3(BJ)": 24.5, "r²SCAN-D4": 20.1, "LC-ωPBE-D3(BJ)": 32.9, "CCSD(T)": 32.6, "ωB97M-V in C-PCM": 27.6}, "energy_without_thermal_terms_by_ωB97M-V_kJ_per_mol": -44.0, "centre": "Si2", "centre's_charge": 0.91, "centre's_neighbours": [{"atoms": "Si2–Ge3", "group": "GeH₃, which leaves", "length_ang": 2.394, "bond_order": 0.95, "charge": 0.17}, {"atoms": "Si2–O1", "group": "OH", "length_ang": 1.659, "bond_order": 0.76, "charge": -0.91, "hydrogen_bonds_accepted": 1, "angle_from_the_leaving_atom": 113}, {"atoms": "Si2–H10", "group": "H", "length_ang": 1.489, "bond_order": 0.91, "charge": -0.17, "angle_from_the_leaving_atom": 109}, {"atoms": "Si2–H11", "group": "H", "length_ang": 1.484, "bond_order": 0.93, "charge": -0.16, "angle_from_the_leaving_atom": 110}]}, {"point": "saddle 1", "what": "Between the two ends of its descents, Si2–F4 forms, H15 moves from O8 to F5 and H20 moves from F4 to O8.", "unstable_mode_per_cm": "227i", "that_mode_mostly_changes": ["F5–H15", "F4–H20", "O8–H15", "O8–H20"], "free_energy_at_25_C_kJ_per_mol": {"ωB97M-V": 60.0, "PBE0-D3(BJ)": 58.1, "r²SCAN-D4": 50.9, "LC-ωPBE-D3(BJ)": 61.1, "CCSD(T)": 72.1, "ωB97M-V in C-PCM": 55.9}, "energy_without_thermal_terms_by_ωB97M-V_kJ_per_mol": -1.9, "centre": "Si2", "centre's_charge": 0.9, "centre's_neighbours": [{"atoms": "Si2–Ge3", "group": "GeH₃, which leaves", "length_ang": 2.387, "bond_order": 0.95, "charge": 0.17}, {"atoms": "Si2–O1", "group": "OH", "length_ang": 1.713, "bond_order": 0.65, "charge": -0.9, "hydrogen_bonds_accepted": 1, "angle_from_the_leaving_atom": 106}, {"atoms": "Si2–F4", "group": "F", "length_ang": 2.416, "bond_order": 0.14, "charge": -0.67, "hydrogen_bonds_accepted": 1, "angle_from_the_leaving_atom": 77}, {"atoms": "Si2–H10", "group": "H", "length_ang": 1.475, "bond_order": 0.93, "charge": -0.16, "angle_from_the_leaving_atom": 116}, {"atoms": "Si2–H11", "group": "H", "length_ang": 1.481, "bond_order": 0.91, "charge": -0.17, "angle_from_the_leaving_atom": 114}], "other_changing_bonds": [{"atoms": "F4–H20", "length_ang": 1.272, "bond_order": 0.3}, {"atoms": "F5–H15", "length_ang": 1.196, "bond_order": 0.36}, {"atoms": "O8–H15", "length_ang": 1.155, "bond_order": 0.48}, {"atoms": "O8–H20", "length_ang": 1.103, "bond_order": 0.54}]}, {"point": "intermediate 1", "what": "an adduct", "molecules": "GeSiH₆OF⁻ + HF + 3 H₂O", "free_energy_at_25_C_kJ_per_mol": {"ωB97M-V": 38.9, "PBE0-D3(BJ)": 42.2, "r²SCAN-D4": 38.0, "LC-ωPBE-D3(BJ)": 43.6, "CCSD(T)": 45.6, "ωB97M-V in C-PCM": 32.1}, "energy_without_thermal_terms_by_ωB97M-V_kJ_per_mol": -32.7, "centre": "Si2", "centre's_charge": 0.93, "centre's_neighbours": [{"atoms": "Si2–Ge3", "group": "GeH₃, which leaves", "length_ang": 2.403, "bond_order": 0.94, "charge": 0.14}, {"atoms": "Si2–O1", "group": "OH", "length_ang": 1.884, "bond_order": 0.44, "charge": -0.81, "hydrogen_bonds_accepted": 2, "angle_from_the_leaving_atom": 91}, {"atoms": "Si2–F4", "group": "F", "length_ang": 1.805, "bond_order": 0.39, "charge": -0.65, "hydrogen_bonds_accepted": 1, "angle_from_the_leaving_atom": 90}, {"atoms": "Si2–H10", "group": "H", "length_ang": 1.482, "bond_order": 0.9, "charge": -0.19, "angle_from_the_leaving_atom": 123}, {"atoms": "Si2–H11", "group": "H", "length_ang": 1.486, "bond_order": 0.9, "charge": -0.19, "angle_from_the_leaving_atom": 118}]}, {"point": "saddle 2", "what": "Between the two ends of its descents, Si2–Ge3 breaks.", "unstable_mode_per_cm": "59i", "that_mode_mostly_changes": ["Si2–Ge3"], "free_energy_at_25_C_kJ_per_mol": {"ωB97M-V": 52.8, "PBE0-D3(BJ)": 54.9, "r²SCAN-D4": 47.1, "LC-ωPBE-D3(BJ)": 78.4, "CCSD(T)": 59.3, "ωB97M-V in C-PCM": 44.6}, "energy_without_thermal_terms_by_ωB97M-V_kJ_per_mol": -17.4, "centre": "Si2", "centre's_charge": 1.34, "centre's_neighbours": [{"atoms": "Si2–Ge3", "group": "GeH₃, which leaves", "length_ang": 3.132, "bond_order": 0.28, "charge": -0.3}, {"atoms": "Si2–O1", "group": "OH", "length_ang": 1.65, "bond_order": 0.75, "charge": -0.91, "hydrogen_bonds_accepted": 1, "angle_from_the_leaving_atom": 88}, {"atoms": "Si2–F4", "group": "F", "length_ang": 1.666, "bond_order": 0.53, "charge": -0.63, "hydrogen_bonds_accepted": 0, "angle_from_the_leaving_atom": 172}, {"atoms": "Si2–H10", "group": "H", "length_ang": 1.471, "bond_order": 0.88, "charge": -0.2, "angle_from_the_leaving_atom": 79}, {"atoms": "Si2–H11", "group": "H", "length_ang": 1.471, "bond_order": 0.87, "charge": -0.2, "angle_from_the_leaving_atom": 74}]}, {"point": "intermediate 2", "what": "an intermediate with the bond broken and a new group on the centre", "molecules": "SiH₃OF + GeH₃⁻ + HF + 3 H₂O", "free_energy_at_25_C_kJ_per_mol": {"ωB97M-V": 36.2, "PBE0-D3(BJ)": 39.3, "r²SCAN-D4": 28.6, "LC-ωPBE-D3(BJ)": 63.0, "CCSD(T)": 42.7, "ωB97M-V in C-PCM": 27.8}, "energy_without_thermal_terms_by_ωB97M-V_kJ_per_mol": -31.8, "centre": "Si2", "centre's_charge": 1.44, "centre's_neighbours": [{"atoms": "Si2–Ge3", "group": "GeH₃, which leaves", "length_ang": 4.122, "bond_order": 0, "charge": -0.38}, {"atoms": "Si2–O1", "group": "OH", "length_ang": 1.63, "bond_order": 0.8, "charge": -0.91, "hydrogen_bonds_accepted": 1, "angle_from_the_leaving_atom": 68}, {"atoms": "Si2–F4", "group": "F", "length_ang": 1.632, "bond_order": 0.6, "charge": -0.6, "hydrogen_bonds_accepted": 0, "angle_from_the_leaving_atom": 170}, {"atoms": "Si2–H10", "group": "H", "length_ang": 1.472, "bond_order": 0.89, "charge": -0.19, "angle_from_the_leaving_atom": 85}, {"atoms": "Si2–H11", "group": "H", "length_ang": 1.472, "bond_order": 0.88, "charge": -0.2, "angle_from_the_leaving_atom": 70}]}, {"point": "saddle 3", "what": "Between the two ends of its descents, H19 moves from O7 to Ge3.", "unstable_mode_per_cm": "790i", "that_mode_mostly_changes": ["O7–H19", "Ge3–H19"], "free_energy_at_25_C_kJ_per_mol": {"ωB97M-V": 52.6, "PBE0-D3(BJ)": 49.3, "r²SCAN-D4": 32.4, "LC-ωPBE-D3(BJ)": 70.1, "CCSD(T)": 62.6, "ωB97M-V in C-PCM": 41.1}, "energy_without_thermal_terms_by_ωB97M-V_kJ_per_mol": -0.3, "centre": "Si2", "centre's_charge": 1.44, "centre's_neighbours": [{"atoms": "Si2–Ge3", "group": "GeH₃, which leaves", "length_ang": 7.486, "bond_order": 0, "charge": -0.21}, {"atoms": "Si2–O1", "group": "OH", "length_ang": 1.619, "bond_order": 0.84, "charge": -0.94, "hydrogen_bonds_accepted": 1, "angle_from_the_leaving_atom": 47}, {"atoms": "Si2–F4", "group": "F", "length_ang": 1.632, "bond_order": 0.59, "charge": -0.6, "hydrogen_bonds_accepted": 0, "angle_from_the_leaving_atom": 63}, {"atoms": "Si2–H10", "group": "H", "length_ang": 1.475, "bond_order": 0.89, "charge": -0.2, "angle_from_the_leaving_atom": 126}, {"atoms": "Si2–H11", "group": "H", "length_ang": 1.477, "bond_order": 0.88, "charge": -0.2, "angle_from_the_leaving_atom": 120}], "other_changing_bonds": [{"atoms": "Ge3–H19", "length_ang": 1.945, "bond_order": 0.45}, {"atoms": "O7–H19", "length_ang": 1.164, "bond_order": 0.47}], "other_imaginary_modes_counted_as_real_per_cm": ["34i"]}, {"point": "the products' complex", "molecules": "SiH₃OF₂⁻ + GeH₄ + 3 H₂O", "free_energy_at_25_C_kJ_per_mol": {"ωB97M-V": -87.1, "PBE0-D3(BJ)": -63.4, "r²SCAN-D4": -80.3, "LC-ωPBE-D3(BJ)": -72.0, "CCSD(T)": -80.3, "ωB97M-V in C-PCM": -90.5}, "energy_without_thermal_terms_by_ωB97M-V_kJ_per_mol": -156.6, "centre": "Si2", "centre's_charge": 1.45, "centre's_neighbours": [{"atoms": "Si2–Ge3", "group": "GeH₄, which leaves", "length_ang": 4.224, "bond_order": 0, "charge": 0.38}, {"atoms": "Si2–O1", "group": "OH", "length_ang": 1.694, "bond_order": 0.67, "charge": -0.87, "hydrogen_bonds_accepted": 1}, {"atoms": "Si2–F4", "group": "F", "length_ang": 1.771, "bond_order": 0.42, "charge": -0.65, "hydrogen_bonds_accepted": 1}, {"atoms": "Si2–F5", "group": "F", "length_ang": 1.745, "bond_order": 0.46, "charge": -0.68, "hydrogen_bonds_accepted": 0}, {"atoms": "Si2–H10", "group": "H", "length_ang": 1.484, "bond_order": 0.84, "charge": -0.26}, {"atoms": "Si2–H11", "group": "H", "length_ang": 1.485, "bond_order": 0.85, "charge": -0.24}]}], "barrier": {"at_25_C_kJ_per_mol": {"ωB97M-V": 60.0, "PBE0-D3(BJ)": 58.1, "r²SCAN-D4": 50.9, "LC-ωPBE-D3(BJ)": 78.4, "CCSD(T)": 72.1, "ωB97M-V in C-PCM": 55.9}, "range_over_the_methods_kJ_per_mol": 27.5, "that_range_as_percent_of_ωB97M-V's_barrier": 46, "by_ωB97M-V_it_runs": "from the separate reactants to saddle 1", "its_parts_by_ωB97M-V_kJ_per_mol": {"energy_in_a_vacuum": -21.2, "the_continuum": 19.3, "zero_point_energy": 2.4, "thermal_enthalpy": -5.6, "minus_T_times_entropy": 65.0}, "the_same_rise_by_the_structures'_B3LYP-D4_kJ_per_mol": 59.1}, "rates": [{"celsius": 25, "barrier_by_ωB97M-V_kJ_per_mol": 60.0, "log10_of_the_rate_per_second_with_1_mol_per_L_of_etchant": {"ωB97M-V": 2.3, "PBE0-D3(BJ)": 2.6, "r²SCAN-D4": 3.9, "LC-ωPBE-D3(BJ)": -0.9, "CCSD(T)": 0.2, "ωB97M-V in C-PCM": 3.0}, "log10_of_the_dilute_rate_constant_from_the_separate_reactants_by_ωB97M-V_L_per_mol_s": 2.3}, {"celsius": 80, "barrier_by_ωB97M-V_kJ_per_mol": 71.6, "log10_of_the_rate_per_second_with_1_mol_per_L_of_etchant": {"ωB97M-V": 2.3, "PBE0-D3(BJ)": 2.6, "r²SCAN-D4": 3.6, "LC-ωPBE-D3(BJ)": -0.5, "CCSD(T)": 0.5, "ωB97M-V in C-PCM": 2.9}}], "net_reaction": {"about": "That bond's reaction with the neutral reagent, between separate molecules in the continuum with no explicit water, each at 1 mol/L but for water, which is pure. Against eight measured equilibria, ωB97M-V's net reactions are 28 kJ/mol (109%) too favourable for the four in which HF replaces a borate's OH, and 6 (47%) off on average for the rest. Against the NBS tables (Wagman et al., J. Phys. Chem. Ref. Data 11, Suppl. 2, 1982), ωB97M-V in SMD hydrates a lone HF 14 kJ/mol (43%) too weakly, and a water 4 kJ/mol (16%) too strongly, which by itself makes the side with HF too high.", "smiles": "F + O[SiH2][GeH3] >> O[SiH2]F + [GeH4]", "free_energy_at_25_C_kJ_per_mol": {"ωB97M-V": -136.2, "PBE0-D3(BJ)": -117.9, "r²SCAN-D4": -133.3, "LC-ωPBE-D3(BJ)": -126.2, "CCSD(T)": -132.5, "ωB97M-V in C-PCM": -137.8}, "energy_without_thermal_terms_by_ωB97M-V_kJ_per_mol": -130.7}, "other_saddles_or_held_points": {"about": "These are the structures' own B3LYP-D4 energies, with no thermal terms, above the reactants' complex. None is on the paths above.", "list": [{"between": ["the products' complex", "an intermediate with the bond broken and a new group on the centre"], "is_a_saddle": true, "energy_kJ_per_mol": 32.7, "changing_bonds_ang": ["Ge–H 1.95", "O–H 1.16"]}, {"between": ["intermediate 2", "an intermediate with the bond broken and a new group on the centre"], "is_a_saddle": true, "energy_kJ_per_mol": 46.2, "changing_bonds_ang": ["Si–F 2.27", "F–H 1.14", "O–H 1.21"]}, {"between": ["the products' complex", "an intermediate with the bond broken and a new group on the centre"], "is_a_saddle": true, "energy_kJ_per_mol": 66.6, "changing_bonds_ang": ["Ge–H 1.96", "O–H 1.15"]}, {"between": ["intermediate 2", "an intermediate with the bond broken and a new group on the centre"], "is_a_saddle": true, "energy_kJ_per_mol": 70.6, "changing_bonds_ang": ["O–H 1.45", "O–H 1.05", "O–H 1.18", "O–H 1.24"]}]}, "starts_in_the_search": 8842, "series": ["Si–GeH₃, with H or OH on the centre, in which what changes is the number of OH groups on the centre", "MH₂(OH)–M′H₃, in which what changes is the elements M and M′", "SiH₂(OH)–GeH₃ with each etchant"], "structures_ang": {"the separate cluster": ["O 0.333 -1.542 1.382", "Si -0.451 -0.952 0.032", "Ge 0.114 1.328 -0.421", "H 1.301 -1.498 1.406", "H -1.893 -1.094 0.346", "H -0.136 -1.789 -1.157", "H 1.632 1.480 -0.653", "H -0.284 2.247 0.753", "H -0.616 1.819 -1.689"], "the reactants' complex": ["O -1.534 0.405 0.683", "Si -2.344 -0.288 -0.587", "Ge -0.873 -1.272 -2.199", "F 0.126 2.352 0.271", "F 1.929 1.518 -0.899", "O 0.490 -0.941 2.115", "O 2.317 -1.022 0.006", "O 1.075 1.757 2.804", "H -0.926 1.177 0.500", "H -3.209 0.716 -1.266", "H -3.211 -1.334 0.009", "H -1.691 -1.887 -3.357", "H -0.023 -2.401 -1.576", "H 0.090 -0.230 -2.803", "H 1.096 1.914 -0.371", "H -0.300 -0.584 1.654", "H 1.156 -1.031 1.395", "H 1.942 -1.617 -0.662", "H 2.199 -0.122 -0.371", "H 0.942 0.789 2.709", "H 0.750 2.101 1.946"], "saddle 1": ["O 1.515 -1.402 1.744", "Si 1.687 -0.198 0.538", "Ge 0.837 -1.154 -1.477", "F 1.864 1.616 -1.049", "F -1.934 1.845 -0.037", "O -1.161 -1.798 2.498", "O -2.494 -0.707 0.301", "O -0.213 2.718 -1.379", "H 1.957 -2.250 1.583", "H 0.868 0.859 1.161", "H 3.140 0.084 0.509", "H 1.935 -1.230 -2.563", "H 0.324 -2.601 -1.260", "H -0.334 -0.345 -2.071", "H -1.049 2.288 -0.709", "H -1.641 -1.406 1.733", "H -0.213 -1.698 2.266", "H -2.289 0.254 0.167", "H -3.455 -0.745 0.421", "H 0.755 2.215 -1.215", "H -0.099 3.656 -1.160"], "intermediate 1": ["O 1.323 -1.526 -0.059", "Si 0.755 -0.146 -1.208", "Ge -1.524 -0.894 -1.081", "F 0.239 1.273 -2.197", "F 3.631 -1.540 0.615", "O 0.070 -0.856 2.305", "O -1.191 2.870 -0.531", "O -0.781 1.842 2.089", "H 1.080 -2.422 -0.344", "H 1.352 0.787 -0.222", "H 1.591 -0.647 -2.329", "H -1.629 -2.428 -0.884", "H -2.336 -0.553 -2.356", "H -2.296 -0.260 0.100", "H 2.645 -1.541 0.320", "H 0.551 -1.161 1.497", "H 0.726 -0.897 3.016", "H -2.124 2.738 -0.758", "H -0.698 2.347 -1.201", "H -0.486 0.906 2.076", "H -0.898 2.107 1.152"], "saddle 2": ["O -0.311 -1.308 -1.166", "Si -0.377 -2.488 -0.015", "Ge -0.654 -0.221 2.127", "F -0.134 -3.816 -0.992", "F -0.466 3.005 -0.585", "O -1.942 0.803 -1.237", "O 2.051 0.066 -1.529", "O 1.528 1.987 0.252", "H -0.919 -0.518 -1.122", "H -1.703 -2.802 0.540", "H 0.811 -2.604 0.844", "H 0.698 0.624 2.391", "H -0.788 -0.663 3.663", "H -1.613 1.055 2.270", "H 1.779 1.266 -0.397", "H -1.453 1.629 -1.025", "H -2.231 0.911 -2.156", "H 0.411 2.571 -0.215", "H 2.793 -0.505 -1.278", "H 1.246 -0.500 -1.441", "H 1.275 1.509 1.072"], "intermediate 2": ["O -0.827 1.359 0.052", "Si -2.431 1.149 -0.145", "Ge -0.365 -2.418 -0.213", "F -3.163 2.577 0.151", "F 2.944 0.102 1.325", "O 2.407 -0.660 -0.862", "O 1.054 1.397 -1.956", "O 0.345 0.283 2.135", "H -0.365 0.984 0.869", "H -2.732 0.853 -1.555", "H -3.000 0.208 0.834", "H -1.665 -1.652 -0.754", "H -1.038 -3.869 -0.261", "H -0.737 -2.175 1.336", "H 0.358 1.463 -1.260", "H 1.658 -1.317 -0.740", "H 2.723 -0.243 0.341", "H 1.522 2.245 -1.929", "H 1.974 0.112 -1.324", "H 1.305 0.238 1.927", "H 0.032 -0.636 2.032"], "saddle 3": ["O -0.597 -2.483 -0.553", "Si -2.210 -2.611 -0.574", "Ge 2.406 3.220 0.277", "F -2.886 -1.126 -0.512", "F 0.495 -2.119 1.560", "O 0.511 -0.389 -1.941", "O -0.132 1.489 -0.199", "O -0.491 0.195 2.031", "H 0.134 -1.201 -1.520", "H -2.649 -3.187 -1.859", "H -2.736 -3.326 0.607", "H 3.811 2.499 0.382", "H 2.809 4.344 -0.762", "H 2.501 4.090 1.596", "H -0.098 -2.345 0.381", "H 0.048 -0.305 -2.789", "H 0.106 0.796 -0.894", "H -0.299 0.984 0.670", "H 0.819 2.139 -0.030", "H -0.113 -0.727 1.892", "H -1.428 0.064 2.238"], "the products' complex": ["O 0.167 0.894 1.446", "Si 1.102 -0.397 2.016", "Ge -2.525 -0.697 -0.129", "F 2.113 -0.234 0.572", "F 0.099 -0.552 3.436", "O 1.495 -1.498 -1.727", "O 0.227 0.707 -2.954", "O 0.252 2.451 -0.769", "H 0.256 1.881 0.042", "H 0.756 -1.779 1.598", "H 2.288 -0.098 2.858", "H -3.773 -1.335 -0.770", "H -2.630 -0.815 1.401", "H -2.451 0.784 -0.533", "H 0.659 -0.092 -2.581", "H -0.584 1.110 2.017", "H 1.725 -1.065 -0.873", "H 0.785 -2.117 -1.499", "H -1.271 -1.437 -0.618", "H 0.228 1.344 -2.204", "H 1.083 2.946 -0.730"]}, "run_times": ["search by a learned potential (OrbMol-v2) plus a model of solvation, 2 runs (12 to 21 atoms): 333 to 928 s each on 16 vCPUs (AMD EPYC).", "convergence of saddles, with the descents to their ends, by B3LYP-D4 in C-PCM water, in PySCF, 7 runs (21 atoms): 225 to 577 s each on 8 vCPUs (AMD EPYC, Intel Xeon).", "relaxation of the lowest candidates by B3LYP-D4 in C-PCM water, in PySCF, 4 runs (21 atoms): 272 to 325 s each on 8 vCPUs (AMD EPYC).", "vibrations by B3LYP-D4 in C-PCM water, in PySCF, 7 runs (21 atoms): 341 to 445 s each on 16 vCPUs (AMD EPYC, Intel Xeon).", "search by a learned potential (OrbMol-v2) plus a model of solvation, 4 runs (2 to 9 atoms): 11 to 99 s each on 4 vCPUs (AMD EPYC).", "relaxation of the lowest candidates by B3LYP-D4 in C-PCM water, in PySCF, 5 runs (2 to 12 atoms): 12 to 105 s each on 4 vCPUs (AMD EPYC, Intel Xeon).", "vibrations by B3LYP-D4 in C-PCM water, in PySCF, 5 runs (2 to 12 atoms): 7 to 189 s each on 4 vCPUs (AMD EPYC).", "def2-TZVPD single points in PySCF, in four functionals in SMD water, and in ωB97M-V also in C-PCM and a vacuum, 12 runs (2 to 21 atoms): 11 to 523 s each on 4 vCPUs (AMD EPYC, Intel Xeon)."]}